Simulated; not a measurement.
{"formula": "Sc3Mg2Pd2", "space_group": "C2/m", "property": "orbital make-up of the electronic states", "method": {"name": "r²SCAN, with Löwdin's projections of the states", "program": "our DFT code", "known_error": "In our tests on 61 crystals, our DFT code and VASP agreed within 0.05 eV on a centre and 1 point on a share nine times in ten, but another choice of orbitals often changes a share by 10 to 60% of itself, and typically moves a centre by 0.1 eV, or by 0.3 for an early metal's d and 0.7 for a metal's p."}, "notes": ["Our DFT code projects the states on free atoms' orbitals, made orthogonal by Löwdin's method, and our own script averages over energy, so counts and shares are approximate.", "A shell's centre is the mean energy of the middle 80% of its filled states, over all its element's atoms, and its marks are the means around their 10% and 90% points. Its count includes its share of the bonds, so a formally empty shell has one too.", "Energies are from the Fermi level, and states are counted down to −12 eV, or −17 for Sc 3d. A shell may have gaps between its marks, so its centre is a mean and needn't be a level. Weight in a distant band can pull a mark far out, and the centre too.", "Densities of states are of both spins, and are converged to about 5%, except beside narrow peaks and in dips. Those at the Fermi level are averaged over about 0.1 eV, so beside a steep edge they take in its tail.", "The rest of the states lies in shells that aren't named, such as most elements' outer s, or in no orbital, as between the atoms. Most metals' empty p shells aren't projected on, so their neighbours' counts and shares take in part of that weight.", "The d shell of Sc is wide enough to take in part of the neighbours' states, so its weight in the filled states and at the Fermi level can be too high."], "structure": {"cell": {"a": 11.831, "b": 3.343, "c": 8.235, "beta": 116.96}, "sites": [["Sc", "2a", 0, 0, 0], ["Sc", "4i", 0.1127, 0, 0.4449], ["Mg", "4i", 0.3447, 0, 0.1786], ["Pd", "4i", 0.3244, 0, 0.7647]], "relaxed_in": "r²SCAN", "starting_structure": "a calculated one from the Alexandria database"}, "values": {"filled_shells": {"Sc 3d": {"electrons_per_atom": 1.9, "centre_eV": -1.71, "lower_mark_eV": -4.2, "upper_mark_eV": -0.2}, "Pd 4d": {"electrons_per_atom": 9.3, "centre_eV": -3.83, "lower_mark_eV": -4.4, "upper_mark_eV": -3.0}}, "states_at_the_fermi_level_per_eV_per_atom": 0.72, "mean_states_per_eV_per_atom_in_ranges_from_the_fermi_level": {"−1.5 to 0 eV": 0.58, "−0.3 to 0 eV": 0.63, "0 to 0.3 eV": 0.68, "0 to 1.5 eV": 0.91}, "shares_at_the_fermi_level_percent": {"Sc 3d": 64, "Pd 4d": 5, "the rest": 31}, "states_at_the_fermi_level_per_eV_per_atom_of_its_element": {"Sc 3d": 1.07, "Pd 4d": 0.12}}, "ground_state": {"method": "r²SCAN", "program": "our DFT code", "energy_above_hull_meV_per_atom": 57, "magnetic_order": "none"}, "notes_on_the_results": {"notes": ["Within 1.5 eV of the Fermi level the density of states, per eV and atom and averaged over about 0.1 eV, is highest (1.33) at +1.05 eV. Within 1.5 eV of the Fermi level it is lowest (0.40) at the lower end of that range."]}, "run_times": {"this_property": ["Our DFT code, r²SCAN single point with density of states (7 atoms, 12×12×12 k-mesh, 21×21×21 k-mesh for the density of states): 87 s on 16 vCPUs (AMD EPYC)."]}}